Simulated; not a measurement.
{"formula": "BiSb3Te6", "space_group": "Cm", "property": "effective masses", "method": {"name": "HSE06 with spin–orbit coupling and without phonons, as the bare bands' conductivity masses, averaged over each edge's carriers at 300 K", "program": "dft"}, "notes": ["Coordinates of k are in the reciprocal axes of the conventional cell.", "The remaining notes are on the crystal's structure and ground state.", "The ground state's two gaps alone don't show whether spin–orbit coupling has inverted the bands.", "Without spin–orbit coupling, the gap in r²SCAN+rVV10 of a compound of Pb, Bi or Po can be far wider than the real one, as it is in PbTe and Bi₂Te₃.", "With spin–orbit coupling a gap in r²SCAN+rVV10 is usually too narrow, unless the bands are inverted, so it needn't be nearer the real one than the gap without."], "caution": "Some of these results are doubtful; see the notes after them.", "structure": {"cell": {"a": 20.88, "b": 4.313, "c": 7.473, "beta": 96.87}, "sites": [["Bi", "2a", 0, 0, 0], ["Sb", "2a", 0.1931, 0, 0.3981], ["Sb", "2a", 0.4961, 0, 0.5022], ["Sb", "2a", 0.6881, 0, 0.8981], ["Te", "2a", 0.095, 0, 0.6962], ["Te", "2a", 0.2715, 0, 0.0896], ["Te", "2a", 0.4147, 0, 0.7988], ["Te", "2a", 0.5965, 0, 0.2028], ["Te", "2a", 0.7718, 0, 0.5937], ["Te", "2a", 0.9153, 0, 0.3132]], "relaxed_in": "r²SCAN+rVV10", "starting_structure": "a calculated one from the Alexandria database"}, "values": {"electron_mass_mₑ": 0.12, "electron_mass_in_the_lightest_direction_mₑ": 0.086, "electron_mass_in_the_heaviest_direction_mₑ": 0.82, "electron_density_of_states_mass_mₑ": 0.21, "effective_density_of_conduction_states_at_300_K_per_cm3": 2.4e+18, "hole_mass_mₑ": 0.14, "hole_mass_in_the_lightest_direction_mₑ": 0.11, "hole_mass_in_the_heaviest_direction_mₑ": 0.29, "hole_density_of_states_mass_mₑ": 0.49, "effective_density_of_valence_states_at_300_K_per_cm3": 8.7e+18}, "ground_state": {"method": "r²SCAN+rVV10", "program": "dft", "energy_above_hull_meV_per_atom": 0, "magnetic_order": "none"}, "notes_on_the_results": {"notes": ["Electrons at 300 K, from the DFT code's levels in HSE06, with spin–orbit coupling. The sums are on a k-mesh of 25,056 points, calculated only where there are carriers. HSE06's levels were found at 189 distinct points, and give a gap of 0.13 eV. The electrons lie in two valleys near k = (0.29, 0, 0). At the edge the first two levels, usually one band's two spins, lie 0.01 eV apart. The density-of-states mass allows for that, and the distance to the next band is taken from their mean.", "Over all their valleys, the conductivity mass is 0.086 mₑ along b, 0.088 along c and 0.82 normal to the bc plane, with a harmonic mean of 0.12. Within the layers the mass runs from 0.086 mₑ along b to 0.088 along c, with a harmonic mean of 0.087. The density-of-states mass is 0.21 mₑ, and so the complexity factor is 2.2, which is that mass over the conductivity mass's harmonic mean in all three directions, both unrounded, to the power 3/2. Among the calculated states within 0.1 eV of the edge, the next band lies at least 0.44 eV higher at the same wavevector. At the centre of the edge's valley, the two are 0.68 eV apart.", "By our limits, HSE06 was made self-consistent on a thinned k-mesh here. In our tests such a mesh left light masses up to 7% off where the direct gap was under 0.8 eV.", "The least direct gap is only 0.15 eV. Light masses often go nearly as that gap, and then share HSE06's error in it. Their mean at 300 K can be well above the mass at the edge itself.", "Holes at 300 K, from the DFT code's levels in HSE06, with spin–orbit coupling. The sums are on a k-mesh of 32,640 points, calculated only where there are carriers. HSE06's levels were found at 593 distinct points, and give a gap of 0.14 eV. Of the holes, 51% lie in four valleys near k = (0.76, 0.1, 0.1), 19% in two valleys near k = (0.87, 0, −0.2), 0.01 eV further from the gap and 30% in one valley that takes in k = (0.15, 0, 0) and the points equivalent to it, 0.01 eV further from the gap. At the edge the first two levels, usually one band's two spins, lie 0.06 eV apart. The density-of-states mass allows for that, and the distance to the next band is taken from their mean.", "Over all their valleys, the conductivity mass is 0.11 mₑ at 2° from c, 0.12 along b and 0.29 at 2° from the normal to the bc plane, with a harmonic mean of 0.14. Within the layers the mass runs from 0.11 mₑ along c to 0.12 along b, with a harmonic mean of 0.12. The density-of-states mass is 0.49 mₑ, and so the complexity factor is 6.3, which is that mass over the conductivity mass's harmonic mean in all three directions, both unrounded, to the power 3/2. Among the calculated states within 0.1 eV of the edge and the valleys within 0.2 eV, the next band lies at least 0.35 eV lower at the same wavevector. At the centre of the edge's valley, the two are 0.48 eV apart.", "HSE06 can misplace one valley against another by 0.1 eV. The assured values, the least that such an error leaves, are 0.21 mₑ for the density-of-states mass and 1.9 for the complexity factor, with no valley beyond 0.2 eV moved towards the edge. Within such an error, in any valley, the conductivity mass is about 0.13 to 0.18 mₑ as the harmonic mean, 0.075 to 0.12 in the lightest direction and 0.23 to 0.73 in the heaviest."], "on_the_method": {"known_error": "We have no test on so narrow a gap, and in our tests on 15 crystals without moments and with gaps over 1 eV, HSE06's electron masses were typically 10% from the measured ones, while holes' are less sure."}}, "run_times": {"this_property": ["HSE06 single point with band energies (10 atoms, 64 k-points, bands at 7 k-points): 76 s on 16 vCPUs (AMD EPYC).", "r²SCAN single point with band energies, 2 runs (10 atoms, 25 k-points, bands at 49 k-points): 47 s each on 4 vCPUs (AMD EPYC).", "r²SCAN+SOC single point with band energies, 129 runs (10 atoms, 25 k-points): from 22 s (bands at 2 k-points) to 2.4 min (bands at 46 k-points) on 32 vCPUs (AMD EPYC), summing to 2.0 h.", "HSE06+SOC single point with band energies, 103 runs (10 atoms, 25 k-points): from 2.5 min (bands at 1 k-point) to 10 min (bands at 8 k-points) on 32 vCPUs (AMD EPYC), summing to 8.0 h.", "Together these used 322 vCPU-hours."]}}